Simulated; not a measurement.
{"formula": "La3AuC", "space_group": "C2/m", "property": "relaxed structure and formation energy", "method": {"name": "r²SCAN", "program": "dft", "known_error": "On alloys and other crystals with few anions or none in our tests, it missed measured formation enthalpies by 0.05 eV per atom and volumes by 1.5% on average. Its competing phases and elements may have used any of our builds. Put on one zero, their energies agreed within 0.13 meV per atom in nine of ten, but about one magnetic run in fifty ended in another state."}, "notes": ["A learned potential took the relaxation's first steps, and DFT finished it. No distortion of lower symmetry was looked for, except any that an order of spins or orbitals brings, so the crystal may be unstable against one.", "In our tests the cohesive energies of 22 transition metals missed by 0.4 eV per atom on average, and a compound carries its elements' errors in proportion.", "The states at the Fermi level are averaged over about 0.1 eV.", "A label such as La1 counts that element's sites, in the structure's order.", "The formation energy is relative to double hcp La, fcc Au and graphite.", "Our list of phases has no other structure of this formula, so none was compared."], "structure": {"cell": {"a": 13.789, "b": 3.876, "c": 10.598, "beta": 106.08}, "sites": [["La", "4i", 0.1271, 0, 0.1991], ["La", "4i", 0.1587, 0, 0.5993], ["La", "4i", 0.3563, 0, 0.1031], ["Au", "4i", 0.4624, 0, 0.6211], ["C", "4i", 0.2539, 0, 0.8483]], "relaxed_in": "r²SCAN", "before_relaxation": {"source": "a calculated one from the Alexandria database", "space_group": "C2/m", "cell": {"a": 13.706, "b": 3.87, "c": 10.669, "beta": 106.16}, "sites": [["La", "4i", 0.1288, 0, 0.1972], ["La", "4i", 0.1579, 0, 0.6059], ["La", "4i", 0.358, 0, 0.0997], ["Au", "4i", 0.4576, 0, 0.6204], ["C", "4i", 0.2538, 0, 0.8479]]}}, "values": {"formation_energy_eV_per_atom": -0.458, "energy_above_hull_meV_per_atom": 45, "cohesive_energy_eV_per_atom": 5.02, "band_gap_eV": 0.0, "states_at_fermi_level_per_eV_per_atom": 0.7, "unenhanced_sommerfeld_coefficient_mJ_per_K2_per_mol_of_atoms": 1.64, "density_g_per_cm3": 7.64, "volume_Å3_per_atom": 27.21, "magnetic_order": "antiferromagnetic", "kind_of_order_is_decided_in_this_method": true, "net_moment_μB_per_formula_unit": 0.0, "dimensions_of_bonding": 3, "is_polar": false, "nearest_neighbours_Å": {"La–C": 2.6, "Au–Au": 3.02}, "neighbours": {"La1": "2 C at 2.68 Å (93° apart), 2 Au at 3.20 Å and 7 La at 3.58 to 3.88 Å", "La2": "1 C at 2.60 Å, 4 Au (2 at 3.14 and 2 at 3.39 Å) and 6 La (2 at 3.68, 2 at 3.76 and 2 at 3.88 Å)", "La3": "3 C (2 at 2.60 and 1 at 2.68 Å), 1 Au at 3.28 Å and 9 La at 3.58 to 3.88 Å", "Au": "1 Au at 3.02 Å and 7 La at 3.14 to 3.39 Å", "C": "6 La (3 at 2.60 and 3 at 2.68 Å) [CLa₆ octahedron, angles 85 to 96°]"}, "lowest_mixture_of_other_formulas": [{"formula": "La5Au2C2", "space_group": "Pbam", "share_of_atoms": 0.6, "formation_energy_eV_per_atom": -0.554, "structure_is_by_analogy": true}, {"formula": "La2Au", "space_group": "Pnma", "share_of_atoms": 0.2, "formation_energy_eV_per_atom": -0.632, "structure_is_from": "the Materials Project"}, {"formula": "La2C", "space_group": "R-3m", "share_of_atoms": 0.2, "formation_energy_eV_per_atom": null, "structure_is_by_analogy": true}], "energy_above_that_mixture_meV_per_atom": 45}, "notes_on_the_results": {"notes": ["The hull is built from a list of measured and predicted phases of these elements, in the same method. Most of those were relaxed by a learned potential and then loosely by DFT, which in a few left the potential's cell as it was. Unlike the crystal, the competing phases and elements weren't searched for opposed orders of spins that no one atom holds, which could lower some of them.", "Through its 2 C, La1 shares an edge with 1 La, and corners with 8 La (La–C–La 88 to 178°). Through its 1 C, La2 shares corners with 5 La (La–C–La 88 to 179°). Through its 3 C, La3 shares edges with 3 La, and corners with 9 La (La–C–La 91 to 179°). That count leaves out Au.", "Each spin is spread over several atoms or lies between them. The spin density's absolute value adds up to 0.78 μB per formula unit, and the moments within atomic spheres, without their signs, to 0.04. The state that counts as parallel spins has a net moment of 0.44 μB per formula unit, though part of that state's own spin density is opposed, so that its absolute value adds up to 0.82. DFT often gives a metal weak moments that the real one lacks, so this one's may not be real.", "Its bands and formation energy have no values with spin–orbit coupling, since the run with it ended with other moments than the run without, which may or may not be the coupling's doing. Those runs have no gap, with the coupling or without it."]}, "run_times": {"relaxation_and_ground_state": ["The learned potential PET-MAD, first guess at the structure, which DFT may not use (10 atoms): 8 s on 4 vCPUs (AMD EPYC).", "r²SCAN single point, 2 runs (10 atoms): 20 s (120 k-points, light settings) and 38 s (36 k-points, spin-polarised) on 4 vCPUs.", "r²SCAN single point, 10 runs: from 20 s (10 atoms, 120 k-points, spin-polarised, light settings) to 1.7 min (20 atoms, 72 k-points, spin-polarised, light settings) on 16 vCPUs, summing to 7.6 min.", "r²SCAN relaxation, 2 runs (10 atoms): 21 s (144 k-points, 6 steps) and 2.6 min (160 k-points, spin-polarised, 7 steps) on 16 vCPUs (Intel Xeon).", "r²SCAN single point, 16 runs (spin-polarised): from 31 s (20 atoms, 30 k-points, light settings) to 5.2 min (20 atoms, 200 k-points) on 4 vCPUs (Intel Xeon), summing to 35 min.", "r²SCAN single point, 3 runs (20 atoms, 200 k-points, spin-polarised): 1.9 to 11 min each on 16 vCPUs (Intel Xeon), summing to 20 min.", "r²SCAN single point with band energies (20 atoms, 200 k-points, bands at 250 k-points, spin-polarised): 11 min on 16 vCPUs (Intel Xeon).", "r²SCAN single point with density of states (20 atoms, 40 k-points, 320-point k-mesh for the density of states, spin-polarised): 3.7 min on 16 vCPUs (Intel Xeon).", "r²SCAN+SOC single point with density of states (20 atoms, 40 k-points, 320-point k-mesh for the density of states): 40 min on 16 vCPUs (Intel Xeon).", "Together these used 25 vCPU-hours."]}}